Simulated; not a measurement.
{"formula": "BaZrSi2O7", "space_group": "C2", "property": "Bader charges", "method": {"name": "r²SCAN, with Bader's analysis of the density", "program": "our DFT code", "known_error": "In our tests on over 100 crystals, our DFT code's and VASP's mean charges of an element differed by 0.01 e in the median, and by about 0.3 e at most, in perchlorates, where our DFT code's match a calculation with all the electrons."}, "notes": ["Sites are numbered by element in the order of the structure's list, and are given only where an element's atoms differ by 0.05 e or more.", "A Bader charge is not an oxidation state: in a salt it's usually smaller, and in an alloy it also counts how the atoms share the space.", "Our own script averages the atoms' charges, and gives any maximum of the density on a bond between two like atoms of a non-metal or metalloid to those atoms.", "The remaining notes are on the crystal's structure and ground state.", "The gap in r²SCAN is typically 20 to 30% too narrow, by our tests."], "structure": {"cell": {"a": 7.192, "b": 8.848, "c": 4.718, "beta": 98.82}, "sites": [["Ba", "2a", 0, 0, 0], ["Zr", "2a", 0, 0.5931, 0], ["Si", "4c", 0.2066, 0.2704, 0.4312], ["O", "2b", 0, 0.2029, 0.5], ["O", "4c", 0.1481, 0.77, 0.2739], ["O", "4c", 0.164, 0.4287, 0.2533], ["O", "4c", 0.2117, 0.6449, 0.7721]], "relaxed_in": "r²SCAN", "starting_structure": "a calculated one from the Alexandria database"}, "values": {"mean_charges_e": {"Ba": 1.63, "Zr": 2.75, "Si": 3.31, "O": -1.57}, "charges_of_unlike_sites_e": {"O1": -1.69, "O2": -1.57, "O3": -1.56, "O4": -1.53}, "mean_basin_volumes_Å3": {"Ba": 22.8, "Zr": 10.6, "Si": 2.9, "O": 15.6}}, "ground_state": {"method": "r²SCAN", "program": "our DFT code", "energy_above_hull_meV_per_atom": 76, "magnetic_order": "none"}, "notes_on_the_results": {"notes": ["The remaining notes are on the crystal's structure and ground state.", "The crystal lies 76 meV per atom above another structure of this formula, one built by analogy with a form of SrZrSi₂O₇, in space group P2_1/c."]}, "run_times": {"this_property": ["Our DFT code, r²SCAN single point with Bader charges (11 atoms, 288 k-points): 25 s on 4 vCPUs (AMD EPYC)."]}}